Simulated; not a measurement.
{"formula": "Rb3TeO3F3", "space_group": "R3", "property": "relaxed structure and formation energy", "method": {"name": "r²SCAN", "program": "dft", "known_error": "On oxides and halides in our tests, it missed measured formation enthalpies by 0.07 eV per atom and volumes by 1% on average. Its competing phases and elements may have used any of our builds. Put on one zero, their energies agreed within 0.13 meV per atom in nine of ten, but about one magnetic run in fifty ended in another state."}, "notes": ["A learned potential took the relaxation's first steps, and DFT finished it. No distortion of lower symmetry was looked for, except any that an order of spins or orbitals brings, so the crystal may be unstable against one.", "The values with spin–orbit coupling rest on a further run, with no atom moved. All the others leave it out.", "The hull is built from a list of measured and predicted phases of these elements, in the same method. Most of those were relaxed by a learned potential and then loosely by DFT, which in a few left the potential's cell as it was.", "A label such as Rb1 counts that element's sites, in the structure's order.", "The formation energy is relative to bcc Rb, trigonal Te, O₂ molecules and F₂ molecules.", "Our list of phases has no other structure of this formula, so none was compared.", "The gap in r²SCAN is typically 20 to 30% too narrow, by our tests."], "values": {"formation_energy_eV_per_atom": -2.134, "energy_above_hull_meV_per_atom": 0, "cohesive_energy_eV_per_atom": 3.7, "band_gap_eV": 3.51, "gap_is_direct": true, "least_direct_gap_eV": 3.51, "density_g_per_cm3": 4.26, "volume_Å3_per_atom": 19.05, "magnetic_order": "none", "formation_energy_with_spin_orbit_eV_per_atom": -2.127, "band_gap_with_spin_orbit_eV": 3.51, "least_direct_gap_with_spin_orbit_eV": 3.51, "dimensions_of_bonding": 3, "is_polar": true, "nearest_neighbours_Å": {"Te–O": 1.83, "Te–F": 2.02, "Rb–O": 2.7, "Rb–F": 2.75}, "neighbours": {"Rb1": "3 F at 2.95 Å and 6 O (3 at 3.06 and 3 at 3.47 Å) [3 more F at 3.63 Å]", "Rb2": "3 O at 2.70 Å and 3 F at 2.75 Å [RbO₃F₃ octahedron, angles 86 to 96°]", "Rb3": "3 O at 2.92 Å and 6 F (3 at 2.98 and 3 at 3.51 Å) [3 more O at 3.66 Å]", "Te": "3 O at 1.83 Å and 3 F at 2.02 Å", "O": "1 Te at 1.83 Å and 4 Rb (3 at 2.70 to 3.06 and 1 at 3.47 Å)", "F": "1 Te at 2.02 Å and 4 Rb (3 at 2.75 to 2.98 and 1 at 3.51 Å)"}, "shortest_distances_of_other_pairs_Å": {"Rb–Rb": 3.74, "Rb–Te": 3.84}, "lowest_mixture_of_other_formulas": [{"formula": "RbF", "space_group": "Fm-3m", "share_of_atoms": 0.44, "formation_energy_eV_per_atom": -2.87, "structure_is_from": "the Materials Project"}, {"formula": "RbTe2O6", "space_group": "C2/m", "share_of_atoms": 0.36, "formation_energy_eV_per_atom": -1.272, "structure_is_by_analogy": true}, {"formula": "Rb2TeO2F4", "space_group": "C2/m", "share_of_atoms": 0.18, "formation_energy_eV_per_atom": -2.241, "structure_is_from": "Alexandria"}, {"formula": "O2", "space_group": "C2/m", "share_of_atoms": 0.02, "formation_energy_eV_per_atom": -0.028, "structure_is_from": "the Materials Project"}], "energy_above_that_mixture_meV_per_atom": -9}, "structure": {"cell": {"a": 6.51, "c": 15.574}, "sites": [["Rb", "3a", 0, 0, 0], ["Rb", "3a", 0, 0, 0.2403], ["Rb", "3a", 0, 0, 0.4968], ["Te", "3a", 0, 0, 0.7537], ["O", "9b", 0.0477, 0.4659, 0.4711], ["F", "9b", 0.1547, 0.7396, 0.3303]], "relaxed_in": "r²SCAN", "before_relaxation": {"source": "a calculated one from the Open Quantum Materials Database", "space_group": "R3", "cell": {"a": 6.396, "c": 15.3}, "sites": [["Rb", "3a", 0, 0, 0], ["Rb", "3a", 0, 0, 0.2443], ["Rb", "3a", 0, 0, 0.4956], ["Te", "3a", 0, 0, 0.756], ["O", "9b", 0.0422, 0.454, 0.4743], ["F", "9b", 0.1435, 0.7331, 0.3302]]}}, "notes_on_the_results": {"notes": ["The relaxed crystal is itself among the listed phases, one from OQMD.", "No moments survive from a start with parallel spins.", "The band gap is direct, at Γ."]}, "run_times": {"relaxation_and_ground_state": ["The learned potential PET-MAD, first guess at the structure, which DFT may not use (10 atoms): 10 s on 4 vCPUs (Intel Xeon).", "r²SCAN single point, 3 runs (10 atoms): from 6 s (3×3×3 k-mesh) to 34 s (6×6×6 k-mesh) on 4 vCPUs (Intel Xeon), summing to 52 s.", "r²SCAN relaxation (10 atoms, 4×4×4 k-mesh, 6 steps): 20 s on 4 vCPUs (Intel Xeon).", "r²SCAN single point with band energies, 2 runs (10 atoms, 4×4×4 k-mesh): 8 s (bands at 3 k-points) and 40 s (bands at 80 k-points) on 4 vCPUs (Intel Xeon).", "r²SCAN+SOC single point with band energies (10 atoms, 3×3×3 k-mesh, bands at 8 k-points): 15 s on 4 vCPUs (Intel Xeon).", "Together these used 9.7 vCPU-minutes."]}}